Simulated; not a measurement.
{"formula": "RbCl2F8", "space_group": "C2/m", "property": "effective masses", "method": {"name": "r²SCAN without spin–orbit coupling or phonons, as the bare bands' conductivity masses, averaged over each edge's carriers at 300 K", "program": "The DFT code and BoltzTraP2 26.3.1"}, "notes": ["A carrier's mass is the harmonic mean over directions.", "The distance to the next band is the least at one k-point, among the states within 0.1 eV of the edge.", "The moments are held in their order, which a real crystal may have lost at 300 K. Another order, even of nearly the same energy, can halve or double a heavy mass.", "Values are capped at 50 mₑ. A heavier mass is only rough, and the interpolation's noise can make it far too light.", "The remaining notes are on the crystal's structure and ground state.", "r²SCAN can choose the wrong magnetic order, or give one to a crystal that really has none."], "caution": "Some of these results are doubtful; see the notes after them.", "values": {"electron_mass_mₑ": "over 50", "electron_masses_by_direction_mₑ": {"along a": 39, "along b": 43, "normal to the ab plane": "over 50"}, "electron_density_of_states_mass_mₑ": 16, "effective_density_of_conduction_states_at_300_K_per_cm3": 1.6e+21, "distance_to_the_next_conduction_band_of_its_spin_eV": 3.71, "hole_mass_mₑ": 11, "hole_masses_by_direction_mₑ": {"along a": 4.2, "along b": 23, "normal to the ab plane": "over 50"}, "hole_density_of_states_mass_mₑ": 20, "effective_density_of_valence_states_at_300_K_per_cm3": 2.2e+21, "distance_to_the_next_valence_band_of_its_spin_eV": 0.13}, "structure": {"cell": {"a": 12.028, "b": 6.176, "c": 4.728, "beta": 97.38}, "sites": [["Rb", "2a", 0, 0, 0], ["Cl", "4i", 0.3511, 0, 0.428], ["F", "4i", 0.262, 0, 0.1085], ["F", "4i", 0.4443, 0, 0.7561], ["F", "8j", 0.1397, 0.2124, 0.5783]], "relaxed_in": "r²SCAN", "starting_structure": "a calculated one from the Alexandria database"}, "ground_state": {"method": "r²SCAN", "program": "dft", "energy_above_hull_meV_per_atom": 46, "magnetic_order": "antiferromagnetic"}, "notes_on_the_results": {"notes": ["Electrons: 38.6 mₑ along a, 42.9 along b and 290 normal to the ab plane, with a harmonic mean of 57. Their density-of-states mass, with all bands and valleys, is 16.3 mₑ. At the edge's own wavevector, the next band of its spin lies 4.13 eV higher. Among the states within 0.1 eV of the edge, that vertical distance falls to about 3.71 eV.", "Holes: 4.24 mₑ along a, 22.9 along b and 450 normal to the ab plane, with a harmonic mean of 10.6. Their density-of-states mass, with all bands and valleys, is 19.5 mₑ. At the edge's own wavevector, the next band of its spin lies 0.40 eV lower. Among the states within 0.1 eV of the edge, that vertical distance falls to about 0.13 eV.", "HSE06 puts a band edge in another valley, so the masses may differ from these.", "The gap of these bands, 0.37 eV, is well under HSE06's, 0.69, so their edges may be other states than the real ones, or have other shapes.", "The magnetic cell is twice as large as the crystal's primitive cell. That folds the bands, so the next band can be the same one, brought from another wavevector.", "The remaining notes are on the crystal's structure and ground state.", "Each spin is spread over several atoms or lies between them. The spin density's absolute value adds up to 1.01 μB per formula unit, and the moments within atomic spheres, without their signs, to 0.71. The state that counts as parallel spins has a net moment of 1.00 μB per formula unit.", "In r²SCAN, a gap as narrow as this crystal's is often half the real one, or less."], "on_the_method": {"known_error": "We have no test on magnets or on bands as narrow as its electrons' and holes', whose masses depend strongly on the functional, and whose real carriers often hop as small polarons."}}, "run_times": {"this_property": ["r²SCAN single point with band energies (22 atoms, 120 k-points, bands at 55 k-points, spin-polarised): 63 s on 4 vCPUs (Intel Xeon).", "r²SCAN single point with band energies, 3 runs (22 atoms, 120 k-points, spin-polarised): from 40 s (bands at 295 k-points) to 2.8 min (bands at 320 k-points) on 16 vCPUs (Intel Xeon), summing to 4.1 min.", "BoltzTraP2, band interpolation and Boltzmann transport (22 atoms, 8 bands, 314 irreducible k-points): 5 s on 4 vCPUs (AMD EPYC).", "Together these used 70 vCPU-minutes."]}}